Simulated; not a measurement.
{"formula": "CaH2", "space_group": "P6_3/mmc", "property": "Seebeck coefficient against doping and temperature", "of": {"carriers": "electrons"}, "method": {"name": "Boltzmann equation at a constant relaxation time, on r²SCAN's bands with spin–orbit coupling", "program": "The DFT code and BoltzTraP2 26.3.1", "known_error": "In our only tests with gaps over 1 eV in r²SCAN, on three oxides and TiCoSb, whose gaps reach 2.2 eV, it fell short of all 14 measured coefficients, typically by a third."}, "notes": ["BoltzTraP2 interpolated the bands from 111 k-points that symmetry leaves distinct, and misses further points near the edges by about 1 meV.", "Each mass is that of one parabolic band with as many electrons and the same conductivity or Seebeck coefficient.", "The values without an axis are for grains of all orientations side by side.", "While one sign of carrier conducts, the coefficient depends on how the relaxation time changes with energy, and not on its length. The second set of values has scattering in proportion to the density of states, which in doped crystals missed measurements by more, nearly always falling short, and sometimes had the wrong sign.", "The highest power factor is sought among the dopings of 10¹⁷ to 10²¹ per cm³ that give the coefficient the carriers' own sign, and leave the Fermi level within 0.5 eV of the gap.", "Doping only moves the Fermi level in the static crystal's bands, which is crude at 10²¹ per cm³. Phonon drag and polarons are left out, and whether the crystal can be so doped or so heated isn't calculated.", "The remaining notes are on the crystal's structure and ground state.", "A real form can lie above another if it is made at high pressure or temperature. DFT can also misrank two forms, as r²SCAN puts rutile above anatase, and hcp Co above bcc.", "The gap in r²SCAN is typically 20 to 30% too narrow, by our tests."], "caution": "Some of these results are doubtful; see the notes after them.", "values": {"net_doping_per_cm3": [1e+18, 1e+19, 1e+20, 1e+21], "seebeck_coefficient_microvolt_per_K": {"300 K": [-531, -334, -152, -41], "600 K": [-622, -424, -232, -80], "900 K": [-658, -477, -283, -114]}, "seebeck_coefficient_with_scattering_by_density_of_states_microvolt_per_K": {"300 K": [-479, -285, -114, -23], "600 K": [-572, -374, -186, -48], "900 K": [-539, -425, -232, -72]}, "seebeck_coefficient_by_axis_microvolt_per_K": {"a": {"300 K": [-530, -334, -152, -41], "600 K": [-621, -423, -231, -79], "900 K": [-648, -476, -281, -112]}, "c": {"300 K": [-531, -335, -153, -42], "600 K": [-623, -425, -233, -82], "900 K": [-675, -480, -285, -116]}}, "conductivity_over_relaxation_time_1e18_per_ohm_m_s": {"300 K": [0.052, 0.52, 5.2, 47], "600 K": [0.051, 0.51, 5.0, 47], "900 K": [0.05, 0.49, 4.9, 45]}, "conductivity_over_relaxation_time_by_axis_1e18_per_ohm_m_s": {"a": {"300 K": [0.05, 0.5, 4.9, 45], "600 K": [0.048, 0.48, 4.8, 44], "900 K": [0.047, 0.46, 4.6, 43]}, "c": {"300 K": [0.057, 0.57, 5.7, 53], "600 K": [0.056, 0.56, 5.5, 52], "900 K": [0.055, 0.54, 5.4, 51]}}, "undoped_seebeck_coefficient_microvolt_per_K": {"600 K": 296, "900 K": 186}, "undoped_seebeck_coefficient_with_scattering_by_density_of_states_microvolt_per_K": {"600 K": 819, "900 K": 569}, "undoped_seebeck_coefficient_by_axis_microvolt_per_K": {"a": {"600 K": 489, "900 K": 326}, "c": {"600 K": -794, "900 K": -568}}, "undoped_conductivity_over_relaxation_time_1e18_per_ohm_m_s": {"600 K": 0.00017, "900 K": 0.011}, "undoped_conductivity_over_relaxation_time_by_axis_1e18_per_ohm_m_s": {"a": {"600 K": 0.00021, "900 K": 0.014}, "c": {"600 K": 7.6e-05, "900 K": 0.005}}, "undoped_carriers_of_each_sign_per_cm3": {"600 K": 1100000000000000.0, "900 K": 7.4e+16}, "fermi_level_above_the_conduction_band_bottom_eV": {"300 K": [-0.09, -0.03, 0.05, 0.26], "600 K": [-0.24, -0.12, 0.01, 0.25], "900 K": [-0.42, -0.24, -0.05, 0.23]}, "conductivity_mass_in_electron_masses": {"300 K": [0.54, 0.54, 0.55, 0.6], "600 K": [0.56, 0.56, 0.56, 0.61], "900 K": [0.58, 0.58, 0.58, 0.62]}, "seebeck_mass_in_electron_masses": {"300 K": [1.3, 1.3, 1.3, 1.4], "600 K": [1.4, 1.4, 1.4, 1.4], "900 K": [1.4, 1.4, 1.4, 1.4]}, "highest_power_factor_over_relaxation_time_1e10_W_per_m_K2_s": {"300 K": 12, "600 K": 33, "900 K": 60}, "doping_at_that_power_factor_per_cm3": {"300 K": 1e+20, "600 K": 4e+20, "900 K": 7e+20}, "seebeck_coefficient_at_that_power_factor_microvolt_per_K": {"300 K": -129, "600 K": -134, "900 K": -137}, "gap_of_these_bands_eV": 1.11}, "structure": {"cell": {"a": 3.798, "c": 5.334}, "sites": [["Ca", "2c", "1/3", "2/3", 0.25], ["H", "2a", 0, 0, 0], ["H", "2d", "1/3", "2/3", 0.75]], "relaxed_in": "r²SCAN", "starting_structure": "a calculated one from the Materials Project"}, "ground_state": {"method": "r²SCAN", "program": "dft", "energy_above_hull_meV_per_atom": 61, "magnetic_order": "none"}, "notes_on_the_results": {"notes": ["The undoped crystal's own electrons and holes change the coefficient by 10 μV/K or more up to 10¹⁸ per cm³ at 900 K, and the second set's often at heavier doping and lower temperature too. Those values hang on the gap, and on giving electrons and holes the same relaxation time. r²SCAN usually makes a gap too narrow. HSE06 gives these bands a gap of 1.50 eV.", "The bands have a gap of 1.11 eV, against a gap of 1.11 eV without spin–orbit coupling.", "Within 0.3 eV of their bottom, the conduction bands have minima at H (2 valleys, shared by 2 bands). Valleys with a barrier of under 15 meV between them count as one.", "The undoped values hang on the gap, and the coefficient above all on the assumption that electrons and holes have the same relaxation time. At 600 and 900 K they hold only for a perfect crystal, since a real one's defects can outnumber so few carriers. At 600 K the coefficient can be tens of μV/K off, since the sums count no state over 18 kT from the Fermi level. At 300 K the gap is too wide for the sums to give them.", "The remaining notes are on the crystal's structure and ground state.", "The crystal lies 61 meV per atom above another structure of this formula, a measured one (COD 4103660) in space group Pnma."]}, "run_times": {"this_property": ["r²SCAN+SOC single point with band energies, 3 runs (6 atoms, 180 k-points): from 8 s (bands at 68 k-points) to 11 s (bands at 27 k-points) on 4 vCPUs (Intel Xeon), summing to 28 s.", "BoltzTraP2, band interpolation and Boltzmann transport (6 atoms, 3 bands, 111 irreducible k-points): 6 s on 4 vCPUs (AMD EPYC).", "BoltzTraP2, band interpolation and search for valleys (6 atoms, 3 bands, 111 irreducible k-points): 4 s on 4 vCPUs (AMD EPYC).", "Together these used 2.5 vCPU-minutes."]}}